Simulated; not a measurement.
{"formula": "Zr2Ru6C", "space_group": "Fm-3m", "property": "relaxed structure and formation energy", "method": {"name": "r²SCAN", "program": "dft", "known_error": "On alloys and other crystals with few anions or none in our tests, it missed measured formation enthalpies by 0.05 eV per atom and volumes by 1.5% on average. Its competing phases and elements may have used any of our builds. Put on one zero, their energies agreed within 0.13 meV per atom in nine of ten, but about one magnetic run in fifty ended in another state."}, "notes": ["A learned potential took the relaxation's first steps, and DFT finished it. No distortion of lower symmetry was looked for, except any that an order of spins or orbitals brings, so the crystal may be unstable against one.", "The hull is built from a list of measured and predicted phases of these elements, in the same method. Most of those were relaxed by a learned potential and then loosely by DFT, which in a few left the potential's cell as it was.", "In our tests the cohesive energies of 22 transition metals missed by 0.4 eV per atom on average, and a compound carries its elements' errors in proportion.", "The states at the Fermi level are averaged over about 0.1 eV.", "The formation energy is relative to ω-Zr (lower in r²SCAN than its usual form), hcp Ru and graphite.", "Our list of phases has no other structure of this formula, so none was compared."], "values": {"formation_energy_eV_per_atom": -0.338, "energy_above_hull_meV_per_atom": 44, "cohesive_energy_eV_per_atom": 6.65, "band_gap_eV": 0.0, "states_at_fermi_level_per_eV_per_atom": 0.69, "unenhanced_sommerfeld_coefficient_mJ_per_K2_per_mol_of_atoms": 1.62, "density_g_per_cm3": 10.44, "volume_Å3_per_atom": 14.16, "magnetic_order": "none", "dimensions_of_bonding": 3, "is_polar": false, "nearest_neighbours_Å": {"Ru–C": 2.05, "Zr–Ru": 2.82}, "neighbours": {"Zr": "12 Ru at 2.82 Å [cuboctahedron]", "Ru": "1 C at 2.05 Å, 8 Ru (4 at 2.74 and 4 at 2.90 Å) and 4 Zr at 2.82 Å", "C": "6 Ru at 2.05 Å [CRu₆ octahedron]"}, "shortest_distances_of_other_pairs_Å": {"Zr–Zr": 3.99}, "lowest_mixture_of_other_formulas": [{"formula": "Ru", "share_of_atoms": 0.556}, {"formula": "ZrC", "space_group": "Fm-3m", "share_of_atoms": 0.222, "formation_energy_eV_per_atom": -1.003, "structure_is_from": "the Materials Project"}, {"formula": "ZrRu", "space_group": "Pm-3m", "share_of_atoms": 0.222, "formation_energy_eV_per_atom": -0.72, "structure_is_from": "the Materials Project"}], "energy_above_that_mixture_meV_per_atom": 44}, "structure": {"cell": {"a": 7.988}, "sites": [["Zr", "8c", 0.25, 0.25, 0.25], ["Ru", "24e", 0.2571, 0, 0], ["C", "4a", 0, 0, 0]], "relaxed_in": "r²SCAN", "before_relaxation": {"source": "a calculated one, made by putting other elements into a structure from the Materials Project or the Crystallography Open Database and relaxing it with the learned potential PET-OMat", "space_group": "Fm-3m", "cell": {"a": 8.023}, "sites": [["Zr", "8c", 0.25, 0.25, 0.25], ["Ru", "24e", 0.2569, 0, 0], ["C", "4a", 0, 0, 0]]}}, "notes_on_the_results": {"notes": ["No lower state came from starting with parallel or opposed spins."]}, "run_times": {"relaxation_and_ground_state": ["The learned potential PET-MAD, first guess at the structure, which DFT may not use (9 atoms): 13 s on 4 vCPUs (AMD EPYC).", "r²SCAN single point, 10 runs (9 atoms): from 6 s (7×7×7 k-mesh, light settings) to 19 s (7×7×7 k-mesh, spin-polarised, light settings) on 4 vCPUs (AMD EPYC), summing to 91 s.", "r²SCAN single point, 3 runs (18 atoms, spin-polarised, light settings): from 14 s (256 k-points) to 14 s (216 k-points) on 16 vCPUs (AMD EPYC), summing to 42 s.", "r²SCAN relaxation (9 atoms, 7×7×7 k-mesh, 8 steps): 14 s on 4 vCPUs (AMD EPYC).", "r²SCAN single point with band energies (9 atoms, 7×7×7 k-mesh, bands at 72 k-points): 8 s on 4 vCPUs (AMD EPYC).", "Together these used 20 vCPU-minutes."]}}